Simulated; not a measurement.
{"formula": "CuScSe2", "space_group": "P2/m", "property": "Bader charges", "method": {"name": "r²SCAN, with Bader's analysis of the density", "program": "our DFT code", "known_error": "In our tests on over 100 crystals, our DFT code's and VASP's mean charges of an element differed by 0.01 e in the median, and by about 0.3 e at most, in perchlorates, where our DFT code's match a calculation with all the electrons."}, "notes": ["A Bader charge is not an oxidation state: in a salt it's usually smaller, and in an alloy it also counts how the atoms share the space.", "Our own script averages the atoms' charges, and gives any maximum of the density on a bond between two like atoms of a non-metal or metalloid to those atoms.", "The remaining notes are on the crystal's structure and ground state.", "r²SCAN puts Cu's and Ag's filled d levels too high, so such a compound's gap is typically 0.6 to 1.1 eV too narrow, and can close."], "values": {"mean_charges_e": {"Cu": 0.42, "Sc": 1.77, "Se": -1.1}, "mean_basin_volumes_Å3": {"Cu": 13.9, "Sc": 10.8, "Se": 29.3}}, "structure": {"cell": {"a": 6.34, "b": 3.901, "c": 6.736, "beta": 90.83}, "sites": [["Cu", "2m", 0.3775, 0, 0.3372], ["Sc", "1a", 0, 0, 0], ["Sc", "1f", 0, 0.5, 0.5], ["Se", "2m", 0.2399, 0, 0.6738], ["Se", "2n", 0.2449, 0.5, 0.1649]], "relaxed_in": "r²SCAN", "starting_structure": "a calculated one from the Alexandria database"}, "ground_state": {"method": "r²SCAN", "program": "our DFT code", "energy_above_hull_meV_per_atom": 8, "magnetic_order": "none"}, "notes_on_the_results": {"notes": ["The remaining notes are on the crystal's structure and ground state.", "The crystal lies 8 meV per atom above another structure of this formula, one from the Materials Project in space group C2/m."]}, "run_times": {"this_property": ["Our DFT code, r²SCAN single point with Bader charges (8 atoms, 216 k-points): 23 s on 4 vCPUs (AMD EPYC)."]}}